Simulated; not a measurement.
{"formula": "CuFeS2", "space_group": "I-42d", "property": "sound speeds, the Debye temperature, and rough estimates of the thermal conductivity", "method": {"name": "Christoffel's equation for sound, starting from the crystal as relaxed in vdW-DF3-opt2", "program": "VASP 6.6.1", "run_in": "vdW-DF3-opt2", "by_quantity": ["Debye temperature, longitudinal speed of sound, transverse speed of sound: vdW-DF3-opt2, from the elastic constants"], "in_general": "The elastic constants, from strained cells in the ground state's own method, give the speeds and the Debye temperature. Cahill's model gives the conductivity of a glass, and Slack's formula a rough one for the crystal, with no scattering calculated and the anharmonicity guessed from Poisson's ratio. In our test on 51 measured crystals, with r²SCAN's elastic constants, Slack's was typically off by a factor of 2.6, either way. The ground state's own program gives the stresses. Our own scripts fit the elastic constants to them, and apply the published formulas.", "caveats": ["The ground state's runs didn't search the filling of the open d or f shell, so a state of lower energy, perhaps with a gap, may have been missed."]}, "values": {"longitudinal_sound_speed_of_a_polycrystal_in_km/s": 4.95, "shear_sound_speed_of_a_polycrystal_in_km/s": 2.21, "Debye_mean_of_the_sound_speeds_in_km/s": 2.48, "highest_sound_speed_in_any_direction_in_km/s": 5.12, "lowest_sound_speed_in_any_direction_in_km/s": 1.85, "acoustic_impedance_of_a_polycrystal_in_MRayl": 21.5, "Debye_temperature_from_the_elastic_constants_in_K": 285, "least_lattice_thermal_conductivity_at_300_K_by_Cahill's_model_in_W/(m_K)": 0.71, "lattice_thermal_conductivity_at_300_K_by_Slack's_formula_in_W/(m_K)": null}, "structure": {"cell": {"a": 5.221, "c": 10.266}, "sites": [["Cu", "4a", 0, 0, 0], ["Fe", "4b", 0, 0, 0.5], ["S", "8d", 0.2612, 0.25, 0.125]], "relaxed_in": "vdW-DF3-opt2", "starting_structure": "a measured one from the Crystallography Open Database"}, "notes_on_the_results": {"notes": ["Sound, from the elastic constants by VASP's vdW-DF3-opt2: in a polycrystal 4.95 km/s lengthwise and 2.21 in shear, from a bulk modulus of 78.2 GPa, a shear modulus of 21.3 GPa and a density of 4.36 g/cm³. Its acoustic impedance is 21.5 MRayl.", "The three waves' speeds in km/s are 4.75, 2.49 and 2.48 along a; 4.73, 2.49 and 2.49 along c. Over all directions they range from 1.85 to 5.12.", "Debye temperature: 285 K, from a mean speed of 2.48 km/s, which is over the single crystal's directions and weights the slowest waves most.", "Cahill's model gives 0.71 W/(m K) at 300 K for the conductivity that its lattice would have as a glass, which is roughly the least that it could have.", "In vdW-DF3-opt2 it is a metal, whose electrons carry and scatter heat, so Slack's estimate is left out."]}, "run_times": {"this_calculation": ["The learned potential PET-OMat, finite-difference Hessian to precondition DFT's relaxation, 5 runs (8 atoms): 9 to 11 s each on 4 vCPUs (Intel Xeon), summing to 50 s.", "VASP, vdW-DF3-opt2 relaxation in a fixed cell for the elastic constants, 5 runs (8 atoms, 13×13×13 k-mesh, spin-polarised): from 17 min (3 steps) to 85 min (5 steps) on 16 vCPUs, summing to 4.1 h.", "Together these used 66 vCPU-hours."]}}